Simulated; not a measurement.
{"property": "adsorption energy", "adsorbate": "Al(iPr)3", "adsorbate_name": "triisopropylaluminium", "adsorbate_formula": "C9H21Al", "surface": "bare Cu(111)", "series": ["Adsorption of compounds of Al on bare Cu(111), changing the ligands", "Adsorption of Al(iPr)3 on the metals, nitrides and oxides that meet in selective deposition, changing the surface"], "definition": "The energy of the slab with one adsorbate, less those of the relaxed clean slab and the free adsorbate, so that a negative one means binding. It has no zero-point, thermal or spin–orbit term.", "method": "Plane-wave PAW DFT, with a dipole correction and Gaussian smearing of 0.2 eV, extrapolated to none. r²SCAN+rVV10 relaxed the slabs at a cutoff of 570 eV with a shifted 2×2 mesh, and their energies are single points with a shifted 3×3 mesh. rev-vdW-DF2 and vdW-DF2 each relaxed the lowest structure and its references again, with no search of its own (so a looser form may be lower in it) and with the slab scaled to its own lattice, at 510 eV (570 for vdW-DF2). The free adsorbate is in a box, at Γ with 0.01 eV of smearing, relaxed from a conformer that the learned potential OrbMol chose. The DFT code's cutoffs are the middle of a smooth edge, and its single points have its search for lower electronic states. The slab's runs have no spin.", "slab": "The slab was cut from the bulk crystal, with 4 atomic layers. The lowest 2 are held at the bulk's places. Its pattern was then repeated in a wider cell. Its cell has 108 Cu, and one adsorbate on one side, which is 0.67 per nm².", "search": "The learned potential PET-MAD with D3 and another learned potential proposed poses from 240 starts and 48 further moves. DFT took a few steps in 10 trials, and went on to relax 4. The search was for the whole molecule, and didn't look for its reactions, whose products may lie much lower. Starts were put in contact, so a barrier may lie between the gas and a structure here.", "known_errors": "Against 16 measured energies of NH₃ and small organic molecules on Cu, Ag, Au and Pt, r²SCAN+rVV10 failed our check. It missed them by 0.22 eV on average (31% of their mean), always binding too strongly, and changes between like cases by 0.22 eV (42%). The other methods' errors in the energies were 11% in rev-vdW-DF2, 34% in vdW-DF2 and 55% in RPBE (4 cases). None of those adsorbates had Al. Against the RPA on its own structures, on Cu, Ru, Mo and TiN, r²SCAN+rVV10 bound molecules more strongly by 0.42 eV on average (44%, in 38 cases), and atoms and radicals by 0.45 eV (12%, in 17). rev-vdW-DF2 did so by 21% and 13%. In 70 random cases, two searches that were at least as thorough as this one differed by over 0.05 eV in five (by up to 1.2 eV, or about 50%), and in a sixth only one of them found a minimum with the molecule whole. So a lower structure is missed in a few per cent or more. In 25 cases, 1.3 to 2 times the area moved the energy by 0.02 eV on average (1%), and 0.19 at most. On ten metallic faces two more held layers moved CO's and O's energies by 0.06 eV on average (2%), and by 0.13 at most.", "adsorption_energy_eV": {"r²SCAN+rVV10": -1.55, "rev-vdW-DF2": -1.09, "vdW-DF2": null}, "why_null": {"vdW-DF2": "It didn't keep this form in that functional. It is split into C6H14Al (bonded to the surface's Cu) and C3H7 (bonded to the surface's Cu). Within the adsorbate 1 Al–C bond opened. Within the slab 2 Cu–Cu bonds opened."}, "agreement": "The 2 functionals agree on the sign. They span 0.46 eV, or 30% of r²SCAN+rVV10's value.", "log10_of_the_desorption_rate_per_s": {"about": "Only an estimate, which takes the binding energy for the barrier. Its prefactor of 1e16 per second is assumed, and could be off by two or three powers of ten. Each 0.1 eV of error in the energy is about another, and r²SCAN+rVV10 mostly binds too strongly, so the true rate is probably higher, and may lie outside the range. A reaction may come first.", "150 °C": {"r²SCAN+rVV10": -2, "range_over_the_functionals": [-2, 3]}, "300 °C": {"r²SCAN+rVV10": 2, "range_over_the_functionals": [2, 6]}}, "in_r²SCAN+rVV10": {"geometry": {"about": "A bond here is a distance within 0.4 Å of the sum of two covalent radii, or 0.3 Å with H.", "binding": "Its Al is bonded to 3 Cu of the surface; 1 of its C is bonded to 1 Cu of the surface.", "bonds_to_the_surface": {"adsorbate Al (which had bonds to 3 C) to surface Cu": {"ang": [2.56, 2.58, 2.6], "bond_index_ICOBI": [0.21, 0.24, 0.25]}, "adsorbate C (which had bonds to 2 C, 1 H and 1 Al) to surface Cu": {"ang": [2.16], "bond_index_ICOBI": [0.24]}}, "height_of_its_lowest_Al_over_the_outermost_Cu_ang": 2.22, "its_most_changed_bonds_free_and_adsorbed_ang": {"Al–C": [[1.973, 2.291], [1.974, 2.034], [1.975, 2.02]], "C–H": [[1.098, 1.119], [1.095, 1.105], [1.092, 1.101], [1.093, 1.099]], "C–C": [[1.539, 1.527], [1.541, 1.531], [1.531, 1.525], [1.54, 1.536]]}, "angles_free_and_adsorbed_deg": {"at its bonded Al": [[119.4, 120.2, 120.4], [102.0, 106.8, 108.7]]}, "largest_move_in_the_slab_but_for_H_ang": {"Cu": 0.41}, "shortest_distance_to_its_periodic_images_ang": 6.18}, "parts_of_the_energy_eV": {"straining_the_slab": 0.28, "straining_the_adsorbate": 1.81, "between_its_periodic_images_without_the_slab": -0.01, "joining_the_two_in_those_shapes": -3.63}, "rVV10's_term_within_the_whole_eV": -0.92, "bader_charges_e": {"warning": "Some basins in these runs were ill defined or lay off the nuclei, so these charges are less sure than usual.", "net_on_the_adsorbate's_atoms": 0.21, "at_its_closest_bonds_before_and_after": {"adsorbate Al (which had bonds to 3 C)": [2.31, 2.15], "adsorbate C (which had bonds to 2 C, 1 H and 1 Al)": [-0.64, -0.37], "surface Cu": [-0.03, 0.02]}}, "dipole_of_the_free_adsorbate_debye": 0.15, "work_function_clean_and_covered_eV": [4.94, 4.37], "d_band_centre_of_the_clean_site_from_the_fermi_level_eV": {"Cu": -2.6}, "other_relaxed_structures": [{"binding": "Its Al is bonded to 3 Cu of the surface; 1 of its H is bonded to 1 Cu of the surface.", "closest_bonds": ["adsorbate Al (which had bonds to 3 C) to surface Cu, 2.68 Å", "adsorbate Al (which had bonds to 3 C) to surface Cu, 2.71 Å"], "energy_from_the_same_zero_eV": -1.54}, {"binding": "Its Al is bonded to 3 Cu of the surface; 1 of its H is bonded to 1 Cu of the surface.", "closest_bonds": ["adsorbate Al (which had bonds to 3 C) to surface Cu, 2.67 Å", "adsorbate Al (which had bonds to 3 C) to surface Cu, 2.73 Å"], "energy_from_the_same_zero_eV": -1.5}], "structure": {"about": "In Å, from the slab's nearest atom, with z along the outward normal.", "cell_ang": [[13.081, 0.0, 0.0], [-6.541, 11.329, 0.0], [0.0, 0.0, 30.0]], "adsorbate": ["Al 0.85 1.58 1.82", "C 0.16 4.29 2.81", "C -0.44 2.88 2.69", "C -0.83 2.41 4.10", "H -0.56 4.99 3.25", "H 1.04 4.29 3.45", "H 0.47 4.71 1.84", "H -1.36 2.95 2.10", "H 0.05 2.31 4.75", "H -1.49 3.14 4.58", "H -1.35 1.45 4.11", "C -1.72 -0.46 2.41", "C -0.22 -0.42 2.11", "C 0.39 -1.81 2.36", "H -1.91 -0.75 3.45", "H -2.22 -1.22 1.79", "H -2.22 0.49 2.22", "H 0.20 0.17 2.96", "H -0.14 -2.57 1.77", "H 0.27 -2.10 3.41", "H 1.45 -1.87 2.11", "C 3.29 0.18 3.07", "C 2.54 1.50 2.93", "C 3.53 2.63 2.67", "H 4.15 0.28 3.75", "H 3.70 -0.15 2.11", "H 2.67 -0.63 3.45", "H 2.07 1.72 3.91", "H 4.15 2.40 1.78", "H 4.24 2.75 3.50", "H 3.06 3.60 2.47"], "nearest_atoms_of_the_slab": ["Cu 0.00 0.00 0.00", "Cu -0.01 -2.54 -0.43", "Cu 4.35 2.52 -0.41", "Cu -2.22 -1.27 -0.43", "Cu -0.02 5.05 -0.41", "Cu -0.01 2.52 -0.42", "Cu 2.16 1.27 -0.41", "Cu 4.35 -0.01 -0.42", "Cu 2.19 -1.27 -0.43", "Cu -2.22 1.27 -0.44", "Cu -2.21 3.78 -0.42", "Cu 2.16 3.77 -0.42", "Cu 2.17 6.29 -0.41", "Cu -2.20 -3.79 -0.42", "Cu 2.17 -3.79 -0.42", "Cu -0.02 -5.05 -0.42", "Cu -4.39 0.00 -0.42", "Cu -4.38 -2.53 -0.41", "Cu 6.53 1.25 -0.41", "Cu 4.34 5.04 -0.42", "Cu 6.53 3.78 -0.41", "Cu 4.35 -2.53 -0.41", "Cu -0.01 7.55 -0.41", "Cu -2.20 6.29 -0.41"]}}, "as_the_other_functionals_relaxed_it": {"rev-vdW-DF2": {"lattice_longer_by_percent": 1.3, "binding": "1 of its C is bonded to 1 Cu of the surface; its Al is bonded to 3 Cu of the surface.", "bond_from_its_C_to_Cu_ang": 2.14}}, "orbital_levels_from_the_vacuum_eV": {"about": "An empty level within 1.2 eV of the vacuum is left out.", "r²SCAN+rVV10": {"free_adsorbate": {"highest_filled": -5.56}}}, "runs_below": "They are those on the slab with its adsorbate, and any that ran out of memory. The references' had like inputs, and are left out with their warnings. The first steps were stopped after six on purpose, which the DFT code can call a failure.", "run_times": ["run in the DFT code that needed more memory, 2 runs: 36 to 140 s each on 8 vCPUs (AMD EPYC).", "relaxations with a learned potential, and not DFT (139 atoms): 48 s on one shared H100.", "search for poses with the learned potential PET-MAD-S 1.6.0 and D3 (139 atoms): 3,280 s on 16 vCPUs (AMD EPYC).", "r²SCAN+rVV10 first steps from several poses in the DFT code, 3 runs (139 atoms): 1,225 to 4,131 s each on 8 vCPUs (AMD EPYC).", "r²SCAN+rVV10 relaxation, 4 runs (139 atoms): 241 to 2,553 s each on 8 vCPUs (AMD EPYC).", "r²SCAN+rVV10 single point, 3 runs (139 atoms): 519 to 1,257 s each on 16 vCPUs (AMD EPYC).", "rev-vdW-DF2 relaxation (139 atoms): 747 s on 8 vCPUs (AMD EPYC).", "rev-vdW-DF2 single point (139 atoms): 159 s on 16 vCPUs (Intel Xeon).", "vdW-DF2 relaxation (139 atoms): 1,388 s on 16 vCPUs (AMD EPYC).", "vdW-DF2 single point (139 atoms): 101 s on 32 vCPUs (AMD EPYC)."]}